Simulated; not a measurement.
{"material": "Fm-3m NdTe(100) on P4/mmm MnPt(001)", "family": "joints between two conductors", "design": {"substrate": "MnPt", "film": "NdTe", "fit": 1}, "method": "One abrupt interface between two stoichiometric slabs in vacuum, at 0 K, with the film strained to the substrate. Indices are on the axes of each space group's standard setting. Each crystal was relaxed beforehand in r²SCAN+rVV10 in VASP. The learned potential PET-MAD ranked its faces and endings, and with D3 chose the arrangement, and but for magnetic metals and some other magnets set the film's thinning and inner displacements and each slab's far face, which DFT holds as they are. r²SCAN+rVV10 in our DFT code (PAW, 480 eV, dipole correction) relaxed up to 6 Å on each side of the interface, and the same atoms of each slab alone, for up to three pairs of endings. The values are those of the pair with the highest work of separation less the cost of its two cuts, which is the potential's less what the bare slabs gain in DFT.", "check_against_measurements": {"summary": "The works were compared with published values for 30 pairs. The 6 pairs of solid elements, whose values rest on estimated surface energies, were 0.27 J/m² off (root mean square), but the 24 of a metal on a carbide, nitride or boride, mostly measured as liquid drops and then raised by 28% (the median by which the solid metals' calculated surface energies exceed their liquids' measured surface tensions), were 1.3 J/m² too high on average, and their differences hardly beat predicting none (1.15 against 1.26 J/m²). The work functions of 41 faces, nearly all of elements, were 0.31 eV off, and 0.11 eV too low on average. Works between other compounds, and the distance, are unchecked. About a fifth of the library was added after this comparison: most of its magnets, ordered alloys and semimetals, every crystal of over 24 atoms, and those with Pr, Nd or a noble gas.", "properties": {"work of separation": {"bar": "missed, with an error in a change of 1.18 J/m², against a bar of 0.45 and 1.44 for predicting no change", "least_change_taken_as_resolved": "1.45 J/m²"}, "contact potential": {"bar": "missed, with an error in a change of 0.41 eV, against a bar of 0.30 and 0.82 for predicting no change", "least_change_taken_as_resolved": "0.45 eV"}}}, "warnings": ["r²SCAN often makes a magnetic metal's moments too large, as it may MnPt's.", "The 4f electrons of Nd are held in the core, as for a trivalent atom, by pslibrary's PAW files with an added f projector that was set by agreement with VASP.", "Nothing tests how far the two crystals would react in time, or whether this interface could be grown. Other faces, endings or oxygen contents can give very different values."], "substrate": {"formula": "MnPt", "space_group": "P4/mmm", "lattice_lengths_A": [2.826, 2.826, 3.649], "face": "(001)", "cells_in_the_ending": 1, "outer_planes_before_relaxing": "Pt₂, Mn₂ at 1.8 Å", "on_the_relaxed_bare_face": "each element's outermost atom lies at a depth of 0.0 Å for Pt and 1.7 Å for Mn", "bare_work_function_eV": 5.16}, "film": {"formula": "NdTe", "space_group": "Fm-3m", "lattice_lengths_A": [6.339, 6.339, 6.339], "face": "(100)", "cells_in_the_ending": 1, "outer_planes_before_relaxing": "NdTe, NdTe at 3.2 Å", "on_the_relaxed_bare_face": "each element's outermost atom lies at a depth of 0.0 Å for Te and 0.6 Å for Nd", "note": "The lattice lengths are the unstrained crystal's, and the bare levels the strained film's.", "bare_work_function_eV": 3.13}, "fit": "4 cells of NdTe(100) on 5 of MnPt(001), with [01-1] along [1-30], in 79.8 Å² and 112 atoms; the film is strained by −0.3% and −0.3% in the plane and +0.3% along its normal", "values": {"work_of_separation_J_per_m2": 2.49, "shortest_distance_across_A": 2.66, "contact_potential_eV": -2.03}, "standard_errors": {"work_of_separation_J_per_m2": 0.56, "contact_potential_eV": 0.34, "shortest_distance_across_A": 0.13}, "definitions": {"work_of_separation_J_per_m2": "The energy to part the interface into two relaxed slabs, with the film still strained.", "shortest_distance_across_A": "The shortest distance between an atom of the substrate and one of the film.", "contact_potential_eV": "The film's work function less the substrate's, on the bare faces that join.", "standard_errors": "Rough allowances for tied endings, a field in a slab, charge in r²SCAN's bands or a semimetal's gap on the k-mesh. They aren't statistical, and leave out the method's own error."}, "search": ["the learned potential PET-MAD, with D3's dispersion, relaxed 32 placings of 2 pairs of endings, and has a work of separation of 2.38 J/m² for this one", "MnPt ends, before relaxing and in one cell of its face, in Pt₂, Mn₂ at 1.8 Å", "NdTe ends, before relaxing and in one cell of its face, in NdTe, NdTe at 3.2 Å", "the potential has no spin, and was given V in place of Mn and La in place of Nd", "in the search, magnetic MnPt kept its bulk's structure throughout"], "other_endings": ["in the same DFT with MnPt ending in Mn₂, Pt₂ at 1.8 Å, which ranks 1.25 J/m² behind: contact potential −1.34 eV and work of separation 1.37 J/m², with a bare work function of 4.47 eV for MnPt and Te–Mn nearest across (its joined cell's furthest atom, of Nd, moved 0.29 Å)", "another pair of endings ties with the first, in this ranking or in the potential's alone, so its values could have come first"], "bonding": "shortest distance across 2.66 Å (Nd–Pt, the film's atom first); contacts within 1.17 times their covalent radii and 0.7 Å of both atoms' shortest: Nd–Pt 12.5 per nm² at 2.66–3.08 Å, Te–Pt 10.0 per nm² at 2.89–3.09 Å", "magnetism": ["bulk MnPt is antiferromagnetic, with 4.0 µB on Mn, which came lowest from 6 collinear starts in VASP's r²SCAN before it was relaxed, by 72 meV for each magnetic atom; longer and non-collinear orders weren't tried, and the real crystal's may differ", "in our DFT code's spheres, which differ from VASP's, its magnetic atoms nearest the interface have 3.9 to 4.0 µB on Mn, against 3.9 µB on Mn at the bare face; inside the slab they have 4.0 µB on Mn", "MnPt's cells are counted as magnetic ones, and its slab's moments needn't cancel", "with spins started as in the bulk, the joined cell has 0.0 µB, and its parts 0.0"], "moments_of_the_structures_atoms_bohr_magnetons": [4.27, -4.27, -0.0, -0.0, 4.03, -4.03, -0.0, -0.0, 4.03, -4.02, -0.01, -0.0, 3.95, -3.93, 0.01, 0.0, 4.27, -4.27, 0.0, 0.0, 4.03, -4.03, 0.0, 0.0, 4.02, -4.0, 0.02, 0.01, 3.92, -3.93, -0.01, -0.01, 4.27, -4.27, 0.0, -0.0, 4.03, -4.03, 0.0, -0.0, 4.02, -4.02, 0.02, -0.02, 3.93, -3.94, -0.0, 0.01, 4.27, -4.27, -0.0, -0.0, 4.03, -4.03, -0.0, -0.0, 4.0, -4.03, -0.03, -0.02, 3.93, -3.95, 0.0, 0.0, 4.27, -4.27, 0.0, 0.0, 4.03, -4.03, 0.0, 0.0, 4.02, -4.02, 0.0, 0.03, 3.94, -3.92, -0.0, -0.0, -0.0, -0.0, 0.0, 0.0, -0.0, -0.0, -0.0, -0.0, 0.0, 0.0, -0.0, 0.0, -0.0, -0.0, 0.04, -0.0, -0.0, -0.0, 0.0, -0.0, 0.0, 0.0, -0.04, 0.0, 0.0, 0.0, -0.0, -0.0, 0.0, 0.0, 0.0, 0.0], "structure": {"cell_A": [[3.996, 7.992, 0.0], [-7.992, 3.996, 0.0], [0.0, 0.0, 40.32]], "symbols": "Mn Mn Pt Pt Mn Mn Pt Pt Mn Mn Pt Pt Mn Mn Pt Pt Mn Mn Pt Pt Mn Mn Pt Pt Mn Mn Pt Pt Mn Mn Pt Pt Mn Mn Pt Pt Mn Mn Pt Pt Mn Mn Pt Pt Mn Mn Pt Pt Mn Mn Pt Pt Mn Mn Pt Pt Mn Mn Pt Pt Mn Mn Pt Pt Mn Mn Pt Pt Mn Mn Pt Pt Mn Mn Pt Pt Mn Mn Pt Pt Nd Te Nd Te Nd Te Nd Te Nd Te Nd Te Nd Te Nd Te Nd Te Nd Te Nd Te Nd Te Nd Te Nd Te Nd Te Nd Te", "substrate_atoms": 80, "positions_from_the_learned_potential_A": [[-4.0, 4.0, 7.34], [-2.0, 5.99, 7.34], [-2.0, 4.0, 9.16], [-4.0, 5.99, 9.16], [-4.0, 4.0, 10.99], [-2.0, 5.99, 10.99], [-2.0, 4.0, 12.81], [-4.0, 5.99, 12.81], [-4.0, 4.0, 14.63], [-2.0, 5.99, 14.63], [-2.0, 4.0, 16.46], [-4.0, 5.99, 16.46], [-4.0, 4.0, 18.28], [-2.0, 5.99, 18.28], [-2.0, 4.0, 20.11], [-4.0, 5.99, 20.11], [-4.0, 7.99, 7.34], [-2.0, 9.99, 7.34], [-2.0, 7.99, 9.16], [-4.0, 9.99, 9.16], [-4.0, 7.99, 10.99], [-2.0, 9.99, 10.99], [-2.0, 7.99, 12.81], [-4.0, 9.99, 12.81], [-4.0, 7.99, 14.63], [-2.0, 9.99, 14.63], [-2.0, 7.99, 16.46], [-4.0, 9.99, 16.46], [-4.0, 7.99, 18.28], [-2.0, 9.99, 18.28], [-2.0, 7.99, 20.11], [-4.0, 9.99, 20.11], [0.0, 0.0, 7.34], [-5.99, 5.99, 7.34], [-5.99, 4.0, 9.16], [0.0, 2.0, 9.16], [0.0, 0.0, 10.99], [-5.99, 5.99, 10.99], [-5.99, 4.0, 12.81], [0.0, 2.0, 12.81], [0.0, 0.0, 14.63], [-5.99, 5.99, 14.63], [-5.99, 4.0, 16.46], [0.0, 2.0, 16.46], [0.0, 0.0, 18.28], [-5.99, 5.99, 18.28], [-5.99, 4.0, 20.11], [0.0, 2.0, 20.11], [0.0, 4.0, 7.34], [2.0, 5.99, 7.34], [2.0, 4.0, 9.16], [-0.0, 5.99, 9.16], [0.0, 4.0, 10.99], [2.0, 5.99, 10.99], [2.0, 4.0, 12.81], [-0.0, 5.99, 12.81], [0.0, 4.0, 14.63], [2.0, 5.99, 14.63], [2.0, 4.0, 16.46], [-0.0, 5.99, 16.46], [0.0, 4.0, 18.28], [2.0, 5.99, 18.28], [2.0, 4.0, 20.11], [-0.0, 5.99, 20.11], [0.0, 7.99, 7.34], [-2.0, 2.0, 7.34], [2.0, 7.99, 9.16], [0.0, 9.99, 9.16], [0.0, 7.99, 10.99], [-2.0, 2.0, 10.99], [2.0, 7.99, 12.81], [0.0, 9.99, 12.81], [0.0, 7.99, 14.63], [-2.0, 2.0, 14.63], [2.0, 7.99, 16.46], [0.0, 9.99, 16.46], [0.0, 7.99, 18.28], [-2.0, 2.0, 18.28], [2.0, 7.99, 20.11], [0.0, 9.99, 20.11], [-6.99, 5.2, 32.52], [2.0, 8.19, 32.98], [2.0, 8.19, 29.62], [-6.99, 5.19, 29.42], [-7.0, 5.19, 26.32], [1.99, 8.19, 26.21], [1.98, 8.23, 22.7], [-7.0, 5.17, 23.11], [-4.99, 9.19, 32.52], [0.01, 4.2, 32.98], [0.0, 4.2, 29.62], [-4.99, 9.19, 29.42], [-5.0, 9.19, 26.32], [0.0, 4.19, 26.2], [0.01, 4.17, 22.41], [-5.0, 9.22, 23.11], [-2.99, 3.2, 32.52], [-1.99, 10.19, 32.98], [-1.99, 10.19, 29.62], [-2.99, 3.2, 29.42], [-3.0, 3.2, 26.32], [-1.99, 10.18, 26.2], [-1.99, 10.16, 22.4], [-3.0, 3.22, 23.11], [-0.99, 7.2, 32.52], [-3.99, 6.2, 32.98], [-3.99, 6.19, 29.62], [-0.99, 7.19, 29.42], [-1.0, 7.19, 26.31], [-4.0, 6.19, 26.21], [-4.01, 6.23, 22.7], [-1.0, 7.17, 23.11]], "relaxed_positions_A": [[-4.0, 4.0, 7.34], [-2.0, 5.99, 7.34], [-2.0, 4.0, 9.16], [-4.0, 5.99, 9.16], [-4.0, 4.0, 10.99], [-2.0, 5.99, 10.99], [-2.0, 4.0, 12.81], [-4.0, 5.99, 12.81], [-4.0, 4.0, 14.63], [-2.0, 5.99, 14.63], [-1.99, 4.0, 16.45], [-4.0, 6.0, 16.48], [-4.02, 3.93, 18.28], [-1.95, 5.97, 18.29], [-2.03, 4.03, 20.13], [-4.0, 5.98, 19.85], [-4.0, 7.99, 7.34], [-2.0, 9.99, 7.34], [-2.0, 7.99, 9.16], [-4.0, 9.99, 9.16], [-4.0, 7.99, 10.99], [-2.0, 9.99, 10.99], [-2.0, 7.99, 12.81], [-4.0, 9.99, 12.81], [-4.0, 7.99, 14.63], [-2.0, 9.99, 14.63], [-2.0, 8.0, 16.45], [-3.99, 9.99, 16.45], [-3.95, 8.05, 18.31], [-2.01, 9.98, 18.38], [-2.03, 7.97, 20.17], [-4.02, 10.02, 20.13], [0.0, 0.0, 7.34], [-5.99, 5.99, 7.34], [-5.99, 4.0, 9.16], [0.0, 2.0, 9.16], [0.0, 0.0, 10.99], [-5.99, 5.99, 10.99], [-5.99, 4.0, 12.81], [0.0, 2.0, 12.81], [0.0, 0.0, 14.63], [-5.99, 5.99, 14.63], [-5.99, 3.99, 16.45], [-0.01, 2.0, 16.45], [0.05, -0.02, 18.29], [-6.07, 6.04, 18.29], [-5.97, 4.03, 20.07], [-0.03, 1.98, 20.17], [0.0, 4.0, 7.34], [2.0, 5.99, 7.34], [2.0, 4.0, 9.16], [0.0, 5.99, 9.16], [0.0, 4.0, 10.99], [2.0, 5.99, 10.99], [2.0, 4.0, 12.81], [0.0, 5.99, 12.81], [0.0, 4.0, 14.63], [2.0, 5.99, 14.63], [2.0, 3.99, 16.45], [0.0, 5.99, 16.45], [-0.01, 3.99, 18.38], [1.98, 5.93, 18.28], [2.02, 3.98, 20.12], [0.02, 6.02, 20.07], [0.0, 7.99, 7.34], [-2.0, 2.0, 7.34], [2.0, 7.99, 9.16], [0.0, 9.99, 9.16], [0.0, 7.99, 10.99], [-2.0, 2.0, 10.99], [2.0, 7.99, 12.81], [0.0, 9.99, 12.81], [0.0, 7.99, 14.63], [-2.0, 2.0, 14.63], [1.99, 7.99, 16.48], [-0.0, 9.99, 16.45], [-0.07, 8.03, 18.29], [-1.96, 2.06, 18.31], [1.99, 7.98, 19.85], [0.02, 9.97, 20.12], [-6.99, 5.24, 32.05], [2.0, 8.24, 32.52], [2.0, 8.24, 29.15], [-6.99, 5.24, 28.96], [-7.0, 5.24, 25.92], [1.99, 8.24, 25.83], [1.97, 8.32, 22.49], [-6.98, 5.18, 22.75], [-4.99, 9.24, 32.05], [0.0, 4.24, 32.52], [-0.0, 4.24, 29.15], [-4.99, 9.23, 28.96], [-4.98, 9.24, 25.92], [0.01, 4.24, 25.78], [0.01, 4.17, 22.34], [-5.03, 9.29, 22.75], [-3.0, 3.24, 32.05], [-2.0, 10.24, 32.52], [-2.0, 10.23, 29.15], [-3.0, 3.24, 28.96], [-2.98, 3.25, 25.92], [-1.99, 10.24, 25.78], [-1.98, 10.16, 22.34], [-3.03, 3.3, 22.75], [-1.0, 7.24, 32.05], [-4.0, 6.24, 32.52], [-4.0, 6.24, 29.15], [-1.0, 7.24, 28.96], [-1.01, 7.24, 25.92], [-4.01, 6.24, 25.83], [-4.02, 6.32, 22.49], [-0.99, 7.17, 22.75]], "largest_force_eV_per_A": 0.048}, "run_times": ["structure search with the learned potential PET-MAD and D3 (112 atoms): 137 s on 16 vCPUs (AMD EPYC).", "r²SCAN+rVV10 relaxation of a slab in our DFT code, 5 runs (32 to 112 atoms): 35 to 1,643 s each on 16 vCPUs (AMD EPYC).", "r²SCAN+rVV10 single point of a slab in our DFT code, 2 runs (112 atoms): 245 to 309 s each on 60 vCPUs (AMD EPYC, Intel Xeon).", "r²SCAN+rVV10 single point of a slab in our DFT code, 3 runs (32 to 80 atoms): 27 to 125 s each on 16 vCPUs (AMD EPYC)."]}